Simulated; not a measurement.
{"formula": "Na2BiAcF8", "space_group": "Pmmm", "property": "spin–orbit splittings at the band edges", "method": {"name": "r²SCAN with spin–orbit coupling", "program": "dft", "known_error": "In our tests on 11 semiconductors with no atom heavier than tellurium, r²SCAN's split-off energies were typically 5% under the measured ones (in Carrier and Wei, arXiv:cond-mat/0403409), while its gaps are usually too narrow, and its spin splittings have had only one test against measurement (Sakano et al., arXiv:1205.3005)."}, "notes": ["The bands, and so the gap, were made self-consistent with spin–orbit coupling, with no atom moved.", "The crystal has an inversion, which with time reversal keeps every level twofold, so no band's spins are split.", "Coordinates of k are in the reciprocal axes of the conventional cell.", "The remaining notes are on the crystal's structure and ground state.", "Without spin–orbit coupling, the gap in r²SCAN of a compound of Pb, Bi or Po can be far wider than the real one, as it is in PbTe and Bi₂Te₃.", "With spin–orbit coupling a gap in r²SCAN is usually too narrow, so it needn't be nearer the real one than the gap without."], "structure": {"cell": {"a": 4.044, "b": 5.599, "c": 8.048}, "sites": [["Na", "2q", 0, 0, 0.2356], ["Bi", "1f", 0.5, 0.5, 0], ["Ac", "1h", 0.5, 0.5, 0.5], ["F", "2m", 0, 0.2666, 0], ["F", "2n", 0, 0.2469, 0.5], ["F", "4v", 0.5, 0.2557, 0.238]], "relaxed_in": "r²SCAN", "starting_structure": "a calculated one from the Alexandria database"}, "values": {"r²SCAN_gap_without_the_coupling_eV": 5.28, "r²SCAN_gap_with_the_coupling_eV": 4.47, "valence_top_at": "zone-boundary point k = (0.5, 0.5, 0)", "conduction_bottom_at": "zone-boundary point k = (0, 0.5, 0.5)", "valence_spin_splitting_meV": 0, "valence_spin_splitting_coefficient_α_eV_Å": 0, "conduction_spin_splitting_meV": 0, "conduction_spin_splitting_coefficient_α_eV_Å": 0}, "ground_state": {"method": "r²SCAN", "program": "dft", "energy_above_hull_meV_per_atom": 44, "magnetic_order": "none"}, "notes_on_the_results": {"notes": ["Without the coupling, the conduction edge at the zone-boundary point k = (0, 0.5, 0.5) has three levels within 2.22 eV. With it, the second pair of levels there lies 1.93 eV higher than the first, and the third 3.02 eV higher. The closest fit to one threefold level has a split-off energy of 1.88 eV. That doesn't count as a value, since they may be unrelated f levels of Ac.", "Without the coupling, the valence edge isn't a threefold level that lies clear of the other bands, so it gets no split-off energy."]}, "run_times": {"this_property": ["r²SCAN+SOC single point with band energies (12 atoms, 48 k-points, with a search for the band edges over many further k-points): 66 s on 16 vCPUs (AMD EPYC)."]}}